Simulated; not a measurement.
{"formula": "Cs5BiMo4O16", "space_group": "C2/c", "property": "point defect", "of": {"defect": "Pb on Bi's site"}, "method": {"name": "HSE06 supercell at one k-point, with the atoms held where r²SCAN left them after a search in PBEsol, and corrected for its size", "program": "VASP 6.6.1, with our DFT code for the band gap and the permittivities, and pydefect 0.10.1 for the correction"}, "notes": ["Charges from +1 to −1 were calculated, in a supercell of 104 atoms whose images lie 11.0 Å apart. There, at one mean-value k-point, away from Γ, VASP relaxed nine defect structures with PBEsol, and then, with r²SCAN, the best at each charge that the defect held. A relaxation stops, often at its first step in the second functional, once it is predicted to gain under 4 meV more in the first or 8 meV in the second, and that gain is counted. One that runs out of steps may have up to 50 meV left. The size correction (after Kumagai and Oba) uses a static permittivity of 7.6 to 14.1 by axis.", "Spin–orbit coupling is left out, and could move a level in the 6p shell of Pb by half an eV or more, though hardly one in its 6s shell.", "Only the nearest neighbours are listed, so longer bonds may be left out.", "In such a compound of Bi and Mo, HSE06's gap may be too wide as well as too narrow, and the levels' depths err with it.", "The remaining notes are on the crystal's structure and ground state.", "With spin–orbit coupling a gap in r²SCAN is usually too narrow, so it needn't be nearer the real one than the gap without."], "caution": "Some of these results are doubtful; see the notes after them.", "structure": {"cell": {"a": 8.393, "b": 25.449, "c": 10.475, "beta": 109.98}, "sites": [["Cs", "4e", 0, 0.0606, 0.25], ["Cs", "8f", 0.1106, 0.4405, 0.9434], ["Cs", "8f", 0.121, 0.1879, 0.948], ["Bi", "4e", 0, 0.3043, 0.25], ["Mo", "8f", 0.2094, 0.3122, 0.6386], ["Mo", "8f", 0.2247, 0.0725, 0.6468], ["O", "8f", 0.0027, 0.0753, 0.5799], ["O", "8f", 0.0268, 0.31, 0.4829], ["O", "8f", 0.1084, 0.1792, 0.4024], ["O", "8f", 0.1918, 0.363, 0.7453], ["O", "8f", 0.1893, 0.3658, 0.2648], ["O", "8f", 0.1996, 0.4388, 0.4862], ["O", "8f", 0.2119, 0.4809, 0.2419], ["O", "8f", 0.2284, 0.2511, 0.727]], "relaxed_in": "r²SCAN", "starting_structure": "a calculated one from the Materials Project"}, "values": {"host_band_gap_eV": 4.87, "stable_charges": null, "transition_levels": [{"charges": "+1/-1", "above_valence_band_eV": null, "below_conduction_band_eV": null}]}, "ground_state": {"method": "r²SCAN", "program": "our DFT code", "energy_above_hull_meV_per_atom": 0, "magnetic_order": "none"}, "notes_on_the_results": {"notes": ["VASP then ran HSE06 on four of the defect's structures and on the perfect cell, with the atoms held. Those are the states that were stable in r²SCAN or might become so, and the hybrid hasn't tested any other charge. The valence-band top is the perfect cell's highest level, moved by r²SCAN's step from its k-point to the true top, and the gap of 4.9 eV is HSE06's by our DFT code. These values leave out spin–orbit coupling, which narrows the ground state's gap by 0.45 eV.", "The study in r²SCAN has these doubts. At a charge of +1, but for the move of the valence-band top to HSE06's, holes are bound hardly more deeply than in the perfect crystal, if at all, and may lie on the host. So that charge isn't counted. Whether a charge more positive than −1 is stable isn't known, since that turns on an energy that this method can't give. The hybrid ran only on its structures, so a level beside a charge of +1 isn't settled here either.", "As the Fermi level rises through the gap, the defect's charge seems to go from +1 to −1. (+1/−1) isn't settled, and came out 1.55 eV above the valence-band top and 3.32 eV below the conduction-band bottom. It takes more than one electron at once (negative U), and there the charge 0 lies 0.39 eV higher.", "Counting from the valence-band top, the study from r²SCAN's energies, in the same gap, has (+1/−1) at 1.54 eV. Not all of that study's levels are settled.", "At a charge of −1, it has 6 O at 2.38 to 2.81 Å, where Bi had 6 O at 2.20 to 2.62 Å. At a charge of +1, it has 6 O at 2.16 to 2.21 Å, where Bi had 6 O at 2.20 to 2.62 Å.", "The remaining notes are on the crystal's structure and ground state.", "The ground state's band edges weren't searched for again with spin–orbit coupling, so its gap with that may be too wide.", "Without spin–orbit coupling, a wide gap in r²SCAN of an oxide of Bi is typically within about 10% of the measured edge of absorption."], "on_the_method": {"known_error": "Only two deep acceptors' levels were checked, which were 0.06 and 0.13 eV deeper than measured."}}, "run_times": {"this_property": ["Our DFT code, r²SCAN single point (52 atoms, 10 k-points): 12 s on 16 vCPUs (AMD EPYC).", "Our DFT code, HSE06 single point with band energies (52 atoms, 6 k-points, bands at 1 k-point): 6.3 min on 32 vCPUs (Intel Xeon).", "Our DFT code, r²SCAN single point with band energies (52 atoms, 20 k-points, bands at 4 k-points): 53 s on 16 vCPUs (Intel Xeon).", "Our DFT code, r²SCAN DFPT Γ-point phonons, permittivity and Born charges with their ground state (52 atoms, 10 k-points, further k-points of its own for the field's response): 4.5 min on 16 vCPUs (AMD EPYC).", "pydefect, finite-size charge corrections, 16 runs: 2 to 7 s each on 4 vCPUs, summing to 43 s.", "Its runs, timed or not, include those on the perfect crystal, and the semilocal search for the defect's structures."]}}